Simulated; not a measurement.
{"formula": "Sn3O4", "space_group": "P4_2/mbc", "property": "point defect", "of": {"defect": "interstitial H"}, "method": {"name": "r²SCAN supercell at one k-point, searched from several starting structures in PBEsol, corrected for its size, and set against HSE06's band edges", "program": "VASP 6.6.1, with our DFT code for the band edges and the permittivity, and pydefect 0.10.1 for the correction", "known_error": "Hydrogen's levels were 0.07 eV from measured ones on average in eight semiconductors; formation energies were 0.5 eV off for Schottky and Frenkel pairs, nearly all in halides, and a like calculation of neutral oxygen vacancies was 0.8 eV off."}, "notes": ["Charges from +1 to −1 were calculated, in a supercell of 56 atoms whose images lie 10.7 Å apart. There, at one mean-value k-point, away from Γ, VASP relaxed 14 defect structures with PBEsol, and then, with r²SCAN, the best at each charge that the defect held. A relaxation stops, often at its first step in the second functional, once it is predicted to gain under 4 meV more in the first or 8 meV in the second, and that gain is counted. One that runs out of steps may have up to 50 meV left. The size correction (after Kumagai and Oba) uses a static permittivity of 11.0 to 14.0 by axis.", "H₂ is taken as no richer than at 1000 K and 1 bar, and all else is at 0 K. Steam and hydrogen's other gaseous compounds are counted only as solids at 0 K, so in a crystal that hydrogen reduces easily the true formation energy is higher.", "Only its likeliest places were calculated, so a lower one may have been missed. Only the nearest neighbours are listed, so longer bonds may be left out.", "The remaining notes are on the crystal's structure and ground state.", "The gap in r²SCAN is typically 20 to 30% too narrow, by our tests."], "structure": {"cell": {"a": 8.678, "c": 6.222}, "sites": [["Sn", "4d", 0, 0.5, 0.25], ["Sn", "8h", 0.1482, 0.1657, 0], ["O", "8g", 0.3314, 0.8314, 0.25], ["O", "8h", 0.1002, 0.6246, 0]], "relaxed_in": "r²SCAN", "starting_structure": "a guess, made by putting other elements into another crystal's structure, and relaxing or resizing it with learned potentials"}, "values": {"host_band_gap_eV": 2.35, "stable_charges": [1, -1], "transition_levels": [{"charges": "+1/-1", "above_valence_band_eV": 1.65, "below_conduction_band_eV": 0.7}], "formation_energy_with_fermi_level_at_valence_band_top_eV": {"+1": 0.18, "0": 2.16, "-1": 3.47}, "formation_energy_with_fermi_level_in_mid_gap_eV": 1.35, "growth_for_these_energies": {"favours_the_defect": "most", "chemical_potentials_from_elements_at_0_K_eV": {"H": -0.71}, "in_equilibrium_with": ["H₂ gas at 1000 K and 1 bar"]}, "capture_of_a_carrier": {"charge_before": -1, "captures": "hole", "zero_phonon_line_eV": 1.31, "relaxation_energy_eV": 0.61, "mean_phonon_energy_meV": 41, "huang_rhys_factor": 14.9, "classical_barrier_to_nonradiative_capture_eV": 0.2, "emission_peak_if_radiative_eV": 0.7, "emission_width_at_300_K_eV": 0.46}}, "ground_state": {"method": "r²SCAN", "program": "our DFT code", "energy_above_hull_meV_per_atom": 38, "magnetic_order": "none"}, "notes_on_the_results": {"notes": ["Aligned by the mean electrostatic potential, HSE06's valence-band top lies 0.31 eV below r²SCAN's, and its conduction-band bottom 0.21 eV above r²SCAN's, whose gap is 1.84 eV with the supercell's settings. These values leave out spin–orbit coupling, which hardly changes the ground state's gap. Unless it is said below, a deep level stays put while those edges move, so its depth changes by that edge's shift.", "The level (+1/−1) takes more than one electron at once (negative U), and there the charge 0 lies 0.34 eV higher.", "At a charge of +1, it has 1 O at 0.99 Å. At a charge of −1, it has 2 Sn at 2.10 to 2.17 Å.", "At a charge of −1 the defect can capture a hole from the valence-band top, which frees 1.31 eV. The atoms then move, by 3.4 amu^½ Å in mass-weighted distance, and give 0.61 eV to phonons, so the emission peaks at 0.70 eV. Of that relaxation, 0.20 eV is the correction for the cell's size, mostly for the ions' polarisation beyond it. The motion and its forces are only those within the cell. By the forces that set off that motion, the phonons' mean energy is 41 meV, and so the Huang–Rhys factor is 15. That makes the band 0.37 eV wide at half its height in the cold, and 0.46 eV at 300 K. The two states' parabolas cross 0.20 eV up, which is the classical barrier to capture without light. Any error in HSE06's gap passes into these energies. This capture is at the level (0/−1), 1.31 eV above the valence-band top and 1.04 eV below the conduction-band bottom. That isn't among the levels above, since the state at a charge of 0 misses being stable by 0.34 eV where it comes nearest. In that state, with one unpaired electron and 62% of the atoms' spin on one Sn, one H and one O, it has 2 Sn at 1.91 to 2.23 Å. Stiff modes rule the phonons' mean energy, so the Huang–Rhys factor is a lower bound. The hole is taken from its band's edge, though by this method it first traps itself in this crystal, by perhaps 0.19 eV, which would lower the zero-phonon line by as much. In our tests in GaN, this method's emission peaks were 0.15 to 0.9 eV too low."]}, "run_times": {"this_property": ["Our DFT code, r²SCAN single point (28 atoms, 24 k-points): 18 s on 4 vCPUs (AMD EPYC).", "Our DFT code, HSE06 single point with band energies (28 atoms, 36 k-points, bands at 1 k-point): 2.6 min on 16 vCPUs (AMD EPYC).", "Our DFT code, r²SCAN single point with band energies (28 atoms, 54 k-points, bands at 4 k-points): 30 s on 4 vCPUs (AMD EPYC).", "Our DFT code, r²SCAN DFPT Γ-point phonons, permittivity and Born charges with their ground state (28 atoms, 45 k-points, further k-points of its own for the field's response): 2.0 min on 16 vCPUs (AMD EPYC).", "pydefect, finite-size charge corrections, 18 runs: 2 to 5 s each on 4 vCPUs, summing to 41 s.", "Its runs, timed or not, include those on the perfect crystal, and any on an element, but not those behind its hull of competing phases."]}}